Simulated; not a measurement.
{"compound": "Sm(diglyme)(hfac)3", "formula": "C21H17F18O9Sm", "g_per_mol": 905.7, "ligands_with_charges_guessed_from_their_bond_lengths": {"diglyme": "COCCOCCOC, bound by 3 O", "hfac": "FC(F)(F)C(=O)C=C([O-])C(F)(F)F, bound by 2 O"}, "crystal": "The start is a measured structure (at 158 K, William J. Evans et al., 2002, doi:10.1039/b104095m; COD 7010811). Some of its sites were disordered, and only one of each was kept. As it's used here, it's in P2_1/c and is made of molecules, with 4 C21H17F18O9Sm in a primitive cell.", "method": "Plane-wave PAW DFT in VASP 6.6.1, at 520 eV, without spin–orbit coupling. rev-vdW-DF2 relaxed the crystal, with its cell and in its starting symmetry unless a mode at Γ proved clearly unstable, and the free molecule. r²SCAN-D4, r²SCAN+rVV10 and, in all but the dearest crystals, PBE0-D4 are single points on those structures. The compound is taken to stay this crystal and to evaporate whole: melting, other crystal forms, the loss of a ligand and decomposition weren't calculated, so a value doesn't show that it can be sublimed. Each molecule is in a cube that keeps it over 9 Å from its images, with a dipole correction. The crystal's k-mesh is 2×1×1 for its energies, in a primitive cell of 10.1×15.5×19.2 Å, and repeats over at least 10.5 Å for its relaxation. PBE0's exact exchange is cut off at 7 Å in both phases. No larger or smaller molecule was tried in the vapour. Its vibrations weren't calculated, so it has no vapour pressure, and the crystal's stability is untested.", "known_errors": ["In a check against measurements, rev-vdW-DF2 met our marks for enthalpies and temperatures, but missed our mark for changes between like compounds. They're mostly halides, carbonyls, cyclopentadienyls and β-diketonates, with no amide or alkoxide. Some vibrations, single points and gases' shapes were redone after its first scores.", "On 69 measured crystals the enthalpy's mean error was 13% in rev-vdW-DF2, 13% in r²SCAN-D4, 19% in r²SCAN+rVV10 and 11% in PBE0-D4, with biases of +8%, +3%, +17% and +3%. Part of that is the measurements', as two of one compound differ by 13% on average, in the 39 that have several. In rev-vdW-DF2 the change between 92 like pairs was off by 14 kJ/mol (81% of its mean size), with the right sign in 40 of the 53 changes of 10 kJ/mol or more.", "On 29, the kelvins at which a measured pressure is reached were off by 8%, 12%, 8% and 12%, in that order of methods, and the pressures by a mean 1.0, 1.6, 1.0 and 1.7 powers of ten. For the 16 metal-organics, hypothetical packings included, log10 of the calculated pressure over the measured one averaged +1.2, +1.9, +0.1 and +2.4, and 9 M(acac)3's entropies of sublimation were 12 to 20% too high, which r²SCAN+rVV10's high enthalpies offset.", "Hypothetical packings were off by 24% in 25 enthalpies and 15% in 6 temperatures, in rev-vdW-DF2. The worst temperature, ZrBr4's, was off by -44%.", "A second DFT program, our DFT code, repeated 44 early crystals' static energies on the same structures. It differed by a mean 1.5% in r²SCAN+rVV10, but was always lower in rev-vdW-DF2: by 4 to 7% for compounds with carbon, and by up to 18% for halides.", "In small crystals, 680 eV (six tested) or finer grids (five) moved the static energies by 0.6% at most. Another 3 Å on the least vacuum and the mesh's least repeat (eleven) moved them by up to 0.3%, or 2% in SbI3. A larger cell for the vibrations moved six crystals' entropies by up to 1.6%, and their lowest optical modes by up to 7%, but in 39 whose first cell had forces of over 0.04 eV/Å it moved the entropy by up to 6%, and in 17 of those a low mode by 10 to 58%. ", "For a random 30 early molecules of over 35 atoms, a longer search of the gas's shapes, from another seed, gained at most 0.6 kJ/mol (0.3% of the static energy). "], "spin": {"net_unpaired_electrons": "0", "about": "No other spin of the crystal's own molecule was calculated. The 4f shell of Sm is held in the core, and isn't counted."}, "sublimation": [{"change": "Sm(diglyme)(hfac)3, crystal → Sm(diglyme)(hfac)3, gas", "static_energy_kJ_per_mol": {"rev-vdW-DF2": 156.4, "r²SCAN-D4": 149.8, "r²SCAN+rVV10": 186.0, "PBE0-D4": 128.1, "range": "57.9 kJ/mol, 37% of their mean size"}, "enthalpy_at_298_K_kJ_per_mol_guessed_as_2RT_less": {"rev-vdW-DF2": 151.4, "r²SCAN-D4": 144.9, "r²SCAN+rVV10": 181.0, "PBE0-D4": 123.2, "range": "57.8 kJ/mol, 39% of their mean size"}}], "parts_of_the_first_static_energy_kJ_per_mol": {"parting_the_rigid_molecules_in_rev-vdW-DF2": 176.2, "their_relaxing_in_the_gas_in_rev-vdW-DF2": -19.8, "the_D4_term_of_r²SCAN-D4": 88.4, "the_D4_term_of_PBE0-D4": 139.2}, "in_rev-vdW-DF2": {"mean_bonds_Å": {"measured": {"Sm–O": 2.463}, "relaxed_crystal": {"Sm–O": 2.464}, "gas": {"Sm–O": 2.461}}, "crystal": {"density_g_per_cm3": 2.024, "short_contacts_between_molecules_Å": {"C···H": 2.7, "F···H": 2.43, "F···C": 3.07}, "space_group": "P2_1/c", "hall_symbol": "-P 2ybc", "cell_Å_and_degrees": [10.057, 15.537, 20.509, 90.0, 111.96, 90.0], "fractional_sites": "Sm 0.4949 0.6148 0.7617; F 0.8451 0.4611 0.9889; F 0.6561 0.5120 0.0051; F 0.8653 0.5751 0.0552; F 0.9712 0.7424 0.8056; F 0.9023 0.8443 0.8603; F 0.0655 0.7510 0.9211; F 0.9394 0.4688 0.7758; F 0.8294 0.4240 0.6672; F 0.9812 0.5322 0.6896; F 0.6107 0.7022 0.5143; F 0.6450 0.8127 0.5855; F 0.4302 0.7561 0.5363; F 0.3765 0.4951 0.5205; F 0.2327 0.4102 0.5498; F 0.1432 0.5136 0.4730; F 0.1075 0.8213 0.5935; F 0.0306 0.7751 0.6746; F 0.9335 0.7257 0.5668; O 0.6196 0.5763 0.8825; O 0.7060 0.7061 0.8109; O 0.6906 0.5467 0.7424; O 0.5290 0.6916 0.6663; O 0.3728 0.5371 0.6517; O 0.2735 0.6878 0.6968; O 0.4429 0.7314 0.8384; O 0.4807 0.4538 0.7788; O 0.3112 0.5716 0.8145; C 0.8463 0.6479 0.9245; C 0.7141 0.6159 0.6427; C 0.1652 0.6192 0.5843; C 0.7418 0.5910 0.9287; C 0.8193 0.7005 0.8654; C 0.7506 0.5576 0.6989; C 0.6043 0.6767 0.6302; C 0.2673 0.5538 0.5958; C 0.1760 0.6799 0.6365; C 0.7780 0.5355 0.9956; C 0.9409 0.7599 0.8639; C 0.8767 0.4957 0.7080; C 0.5722 0.7364 0.5657; C 0.2536 0.4932 0.5340; C 0.0596 0.7503 0.6179; C 0.4691 0.8220 0.8330; C 0.5923 0.4033 0.8297; C 0.3105 0.7188 0.8492; C 0.3389 0.4316 0.7758; C 0.3037 0.6265 0.8698; C 0.3067 0.4814 0.8312; H 0.9489 0.6521 0.9682; H 0.7732 0.6140 0.6078; H 0.0761 0.6232 0.5340; H 0.4821 0.8543 0.8829; H 0.3789 0.8512 0.7898; H 0.5683 0.8277 0.8229; H 0.5760 0.3349 0.8151; H 0.5919 0.4118 0.8829; H 0.6942 0.4261 0.8282; H 0.2197 0.7356 0.8006; H 0.3092 0.7609 0.8923; H 0.3312 0.3616 0.7825; H 0.2643 0.4497 0.7229; H 0.3941 0.6110 0.9191; H 0.2017 0.6147 0.8771; H 0.1996 0.4652 0.8307; H 0.3875 0.4690 0.8840"}, "gas": {"Sm(diglyme)(hfac)3": {"search": "The learned potential OrbMol-v2 relaxed 16 shaken starts, with any groups turned, and no other isomer tried. DFT relaxed the shape that it has in the crystal's start, and the potential's lowest. They ended within 0.3 kJ/mol.", "ligand_atoms_at_bonding_distance": "Sm has 9 O", "dipole_D": 9.31, "structure_Å": "Sm 0.530 0.451 -0.054; F -0.155 3.654 -3.999; F 0.124 4.995 -2.279; F -1.855 4.797 -3.211; F -4.482 0.203 -0.345; F -4.258 1.748 1.203; F -4.978 2.294 -0.800; F -2.610 -1.150 -3.603; F -0.856 -2.432 -3.934; F -2.693 -3.284 -3.083; F -2.881 -3.972 1.516; F -2.589 -2.223 2.813; F -0.961 -3.675 2.543; F 1.950 -4.241 -0.336; F 3.968 -3.390 -0.542; F 3.390 -4.416 1.313; F 0.985 -0.200 4.828; F 3.011 0.576 4.476; F 2.713 -1.549 4.955; O 0.034 2.319 -1.537; O -1.830 0.941 0.065; O -0.532 -0.849 -1.711; O -0.607 -1.300 1.096; O 2.017 -1.456 -0.052; O 1.544 0.222 2.125; O 0.144 2.509 1.468; O 2.052 0.377 -2.086; O 2.479 2.158 0.000; C -2.334 2.690 -1.491; C -1.842 -2.502 -0.571; C 2.448 -1.992 2.240; C -1.014 2.937 -1.885; C -2.634 1.701 -0.542; C -1.362 -1.805 -1.685; C -1.421 -2.194 0.733; C 2.418 -2.234 0.859; C 2.034 -0.760 2.757; C -0.744 4.106 -2.854; C -4.107 1.492 -0.129; C -1.890 -2.187 -3.082; C -1.978 -3.029 1.904; C 2.939 -3.587 0.331; C 2.191 -0.500 4.268; C -0.706 2.329 2.624; C 1.645 0.616 -3.448; C 1.341 3.228 1.810; C 3.366 0.866 -1.773; C 2.142 3.447 0.553; C 3.268 2.262 -1.201; H -3.137 3.290 -1.909; H -2.553 -3.308 -0.719; H 2.835 -2.754 2.911; H -1.047 3.315 2.982; H -0.158 1.801 3.419; H -1.565 1.731 2.301; H 2.327 0.076 -4.125; H 1.645 1.693 -3.679; H 0.631 0.215 -3.543; H 1.917 2.646 2.552; H 1.071 4.209 2.244; H 4.004 0.852 -2.672; H 3.786 0.171 -1.028; H 1.565 4.018 -0.195; H 3.070 3.995 0.799; H 4.270 2.658 -0.952; H 2.769 2.951 -1.907"}}}, "run_times": ["r²SCAN single point on a molecule, to choose its spin, in VASP (66 atoms): 126 s on 16 vCPUs (AMD EPYC).", "rev-vdW-DF2 relaxation of a crystal and its cell in VASP (264 atoms): 7,265 s on 32 vCPUs (AMD EPYC).", "single points on a crystal, up to r²SCAN+rVV10, in VASP (264 atoms): 2,276 s on 32 vCPUs (AMD EPYC).", "single points on a crystal, up to PBE0, in VASP (264 atoms): 17,222 s on 32 vCPUs (AMD EPYC).", "rev-vdW-DF2 single point on a molecule in its crystal's shape, in VASP (66 atoms): 381 s on 16 vCPUs (Intel Xeon).", "a search of a molecule's shapes, with the learned potential OrbMol-v2 (66 atoms): 191 s on 8 vCPUs (AMD EPYC).", "rev-vdW-DF2 relaxation of a molecule in VASP, 2 runs (66 atoms): 3,924 to 4,499 s each on 16 vCPUs (AMD EPYC, Intel Xeon).", "single points on a molecule, up to r²SCAN+rVV10, in VASP (66 atoms): 820 s on 16 vCPUs (Intel Xeon).", "single points on a molecule, up to PBE0, in VASP (66 atoms): 2,470 s on 16 vCPUs (AMD EPYC)."]}